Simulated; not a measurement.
{"material": "amorphous SiO₂/largely crystalline HfO₂ with an oxide layer of 75% W and 25% Sr", "family": "dipole layers between amorphous silica and largely crystalline hafnia", "design": {"dopant": "W", "codopant": "Sr", "share": 25}, "added_cations_1e14_per_cm2": {"Sr": 1.81, "W": 5.44}, "method": "Learned potentials made this structure. NEP89 quenched the two films, and PET-MAD relaxed them, and then, with every mass set to 25 u, melted the middle of the stack at 5000 K, held it at 3200 K for 4.5 ps, cooled it to 1400 K in 9 ps and then to 100 K, and relaxed it. r²SCAN at 500 eV (PAW, Γ point, dipole correction) then relaxed it for up to 12 steps, towards 0.12 eV/Å. Atoms tagged 0 stayed where the potentials put them, and those tagged 2 moved as one body. The undoped stacks' and crystalline oxides' values were calculated beforehand in the DFT code, with the same PAW files. A threshold shift is the vacuum step of a blank, which is the same stack with a layer of HfO₂, less this stack's.", "check_against_measurements": "This method missed its check: for six elements, differences between mean shifts were 0.32 V off, where 0.25 was allowed and predicting no change gives 0.44. That supports a large change's direction, and not its size. The other quantities are unchecked. Measured with Sr alone, in other stacks: the most negative of five caps of unknown dose (Kirsch et al., Applied Physics Letters, 2008), whose shifts were 0.25 to 0.6 V in size (Sivasubramani et al., VLSI Symposium 2007). No measured shift was compared for W.", "limits": "There is no silicon channel, gate metal or fixed charge, and the layer was put at the interface by hand. The potentials have no explicit long-range electrostatics. PET-MAD's energies favour large dipoles more than r²SCAN's do, so it probably exaggerates differences between layers. The slab's free faces can set its gap. The melt's height is fixed by an assumed volume for each oxide, which the added thickness mostly repeats.", "note": "This is one small glass. Its step scatters from glass to glass by 0.6 to 1.2 V, depending on the layer, so only the mean of many is a prediction. A state's shares are as the DFT code divides it among the atoms, and another division would give other shares.", "zero_of_the_shifts": "The blank only adds HfO₂ to HfO₂, which should shift nothing, yet its vacuum step lies 0.26 ± 0.05 V from that of the stack with no layer, for an unknown cause. So the zero of these shifts is unsure by about that much, and those from the blank were mostly more negative than the measured ones.", "threshold_shift_of_all_cells_V": {"mean": -0.501, "standard_error": 0.077, "cells": 128, "mean_from_the_stack_with_no_layer": -0.236}, "r2SCAN": {"vacuum_step_hafnia_less_silica_eV": -1.06, "slab_gap_eV": 3.248, "highest_filled_state_shares": {"Si": 0.0, "O": 0.94, "Hf": 0.05, "Sr": 0.0, "W": 0.0}, "lowest_empty_state_shares": {"Si": 0.02, "O": 0.39, "Hf": 0.02, "Sr": 0.0, "W": 0.57}, "threshold_shift_V": -0.541, "largest_force_left_eV_per_angstrom": 0.108, "dopants": {"Sr": {"effective_coordination_number": 4.91, "oxygen_bond_angstrom": 2.525, "share_of_its_oxygens_on_Si": 0.0, "share_of_its_oxygens_on_Hf": 0.4}, "W": {"effective_coordination_number": 4.45, "oxygen_bond_angstrom": 1.829, "share_of_its_oxygens_on_Si": 0.08, "share_of_its_oxygens_on_Hf": 0.58}}, "Si_O_Si_bridges": 47, "oxygens_on_one_Si": 2, "O_O_bonds": 0}, "structure_from_the_learned_potentials": {"cell_angstrom": [10.5, 10.5, 30.0], "elements": "Si Si Si Si O Si O O O O O O O O Si O Si O O O O Si Si O Si O Si Si O Si O Si O O Si O O Si Si O Si O O O Si O Si O O O O O O O O Si O O O Si O O O O O O Si O O O Si O O O O Hf Hf Hf O O Hf O Hf O Hf O O Hf O O Hf Hf O O Hf Hf O O Hf Hf O O O O Hf O O Hf O Hf O O Hf O O O O O O O Hf O O O O Hf Hf O O O O O Hf Hf O O O O O O O O Hf Hf Sr O O O O O W O O O W O Sr O O O W O O O W O O W O O O W", "tags": "1011010101001010100110011001000000101001000111001101111100101101010111101222222221111221111221211111112211122121212122121112112122111222121222221111111111111111111111111111", "positions_angstrom": [[5.181, 10.224, 11.609], [0.029, 0.477, 6.092], [4.208, 2.49, 11.553], [1.812, 1.502, 9.984], [0.359, 4.674, 5.453], [9.432, 2.479, 10.84], [9.82, 3.483, 7.475], [8.804, 1.216, 11.646], [0.684, 6.24, 7.663], [6.771, 10.1, 11.755], [0.181, 1.954, 5.441], [3.672, 9.9, 7.744], [9.959, 7.484, 9.902], [10.15, 7.222, 5.464], [4.62, 4.055, 9.358], [7.643, 7.976, 5.542], [10.281, 6.168, 9.003], [6.54, 6.491, 7.34], [8.519, 3.264, 5.172], [4.814, 10.286, 10.031], [1.073, 8.382, 11.67], [5.299, 6.483, 8.352], [2.772, 0.63, 7.143], [4.116, 3.798, 12.551], [8.291, 10.216, 11.269], [7.267, 3.893, 7.394], [9.726, 9.904, 8.613], [3.194, 4.994, 11.839], [4.418, 3.445, 7.843], [9.18, 8.419, 5.968], [9.658, 9.838, 5.293], [4.358, 3.107, 6.273], [4.987, 6.878, 5.261], [2.139, 1.494, 8.371], [0.21, 4.971, 11.658], [1.559, 10.446, 6.3], [2.171, 0.173, 10.87], [0.732, 6.16, 6.032], [6.57, 6.749, 5.752], [5.259, 7.972, 8.964], [3.713, 6.039, 5.924], [9.44, 8.628, 7.587], [3.912, 6.239, 7.528], [5.192, 2.865, 10.308], [4.17, 9.144, 9.085], [5.598, 6.85, 14.195], [8.556, 4.02, 8.349], [9.779, 0.637, 7.537], [4.687, 1.138, 12.281], [9.973, 6.321, 12.241], [2.232, 6.563, 5.531], [0.28, 1.951, 10.119], [5.672, 5.286, 9.348], [9.034, 8.921, 11.935], [8.457, 3.111, 9.695], [10.071, 7.765, 11.507], [7.074, 5.351, 5.101], [8.817, 5.601, 8.672], [9.789, 3.666, 11.896], [9.993, 3.36, 5.864], [0.488, 5.151, 10.06], [2.736, 2.482, 10.865], [3.708, 4.437, 5.576], [0.649, 9.664, 9.274], [3.584, 1.677, 6.184], [1.664, 4.788, 12.318], [7.146, 3.866, 5.77], [3.418, 4.835, 10.218], [2.886, 8.399, 9.753], [8.519, 10.104, 9.659], [1.685, 9.21, 10.432], [5.812, 2.971, 5.539], [9.419, 5.528, 19.098], [0.729, 6.64, 24.846], [7.733, 6.64, 24.839], [4.232, 0.021, 23.368], [5.982, 2.686, 24.469], [7.732, 0.023, 23.37], [5.982, 4.156, 23.076], [9.484, 6.685, 22.883], [9.481, 2.686, 24.475], [4.391, 10.043, 17.403], [7.65, 9.638, 19.54], [7.451, 3.166, 17.574], [2.858, 6.469, 16.914], [5.983, 6.684, 22.883], [9.482, 4.157, 23.085], [2.27, 1.765, 20.809], [4.054, 2.784, 21.004], [4.205, 5.501, 21.152], [6.564, 7.303, 17.486], [7.732, 5.271, 23.366], [7.728, 3.834, 24.896], [0.525, 8.047, 20.41], [0.732, 5.273, 23.371], [7.566, 4.466, 19.286], [5.853, 3.63, 19.959], [8.469, 8.11, 18.305], [9.549, 6.724, 20.804], [4.199, 9.702, 19.515], [0.577, 2.753, 21.016], [6.005, 0.488, 19.327], [2.478, 1.437, 22.886], [2.481, 9.409, 23.085], [9.572, 1.556, 20.816], [9.497, 10.425, 19.583], [2.603, 8.428, 19.058], [0.73, 0.024, 23.372], [5.984, 1.434, 22.886], [5.974, 7.049, 20.814], [2.478, 6.688, 22.888], [8.006, 2.724, 20.347], [4.232, 5.272, 23.367], [4.512, 3.812, 17.924], [4.234, 6.638, 24.841], [4.598, 9.469, 14.625], [9.481, 9.408, 23.08], [4.233, 3.831, 24.894], [4.829, 6.644, 16.825], [5.983, 9.406, 23.079], [6.002, 1.78, 20.827], [7.652, 0.349, 21.296], [7.766, 5.485, 21.19], [0.731, 1.391, 24.846], [2.813, 4.783, 16.112], [0.883, 9.647, 19.215], [2.482, 2.685, 24.472], [9.568, 7.321, 15.877], [7.73, 9.082, 24.896], [0.729, 9.083, 24.897], [4.205, 8.089, 20.957], [0.785, 5.715, 21.261], [2.45, 6.95, 20.631], [2.48, 7.936, 24.473], [4.232, 9.08, 24.895], [0.732, 3.834, 24.899], [0.875, 6.719, 17.64], [7.732, 1.391, 24.845], [7.784, 8.08, 20.896], [4.231, 1.389, 24.841], [2.482, 4.158, 23.083], [9.481, 1.437, 22.889], [5.982, 7.934, 24.469], [9.481, 7.935, 24.469], [5.282, 4.25, 15.732], [9.323, 9.901, 14.858], [3.065, 5.82, 19.003], [5.456, 1.671, 15.645], [0.862, 0.186, 21.216], [8.102, 0.196, 17.372], [8.715, 1.92, 17.233], [10.055, 2.189, 18.379], [5.889, 8.463, 19.101], [2.94, 7.453, 14.973], [4.326, 0.325, 15.809], [3.632, 6.435, 12.439], [1.611, 2.846, 16.974], [7.21, 8.617, 16.106], [2.414, 3.295, 19.318], [2.735, 1.052, 15.677], [9.738, 6.028, 17.231], [2.439, 0.513, 19.162], [6.187, 5.959, 19.154], [9.416, 2.127, 15.684], [4.205, 7.721, 13.713], [0.084, 9.542, 17.325], [4.449, 8.922, 12.227], [3.995, 4.174, 19.575], [4.242, 0.306, 21.222], [7.779, 5.707, 17.127], [10.251, 4.558, 16.502], [9.029, 9.093, 16.323]]}, "structure_after_r2SCAN": {"cell_angstrom": [10.5, 10.5, 30.0], "elements": "Si Si Si Si O Si O O O O O O O O Si O Si O O O O Si Si O Si O Si Si O Si O Si O O Si O O Si Si O Si O O O Si O Si O O O O O O O O Si O O O Si O O O O O O Si O O O Si O O O O Hf Hf Hf O O Hf O Hf O Hf O O Hf O O Hf Hf O O Hf Hf O O Hf Hf O O O O Hf O O Hf O Hf O O Hf O O O O O O O Hf O O O O Hf Hf O O O O O Hf Hf O O O O O O O O Hf Hf Sr O O O O O W O O O W O Sr O O O W O O O W O O W O O O W", "tags": "1011010101001010100110011001000000101001000111001101111100101101010111101222222221111221111221211111112211122121212122121112112122111222121222221111111111111111111111111111", "positions_angstrom": [[5.215, 10.241, 11.551], [0.029, 0.477, 6.092], [4.236, 2.483, 11.526], [1.824, 1.508, 9.98], [0.359, 4.674, 5.453], [9.466, 2.504, 10.848], [9.82, 3.483, 7.475], [8.834, 1.24, 11.651], [0.684, 6.24, 7.663], [6.8, 10.134, 11.705], [0.181, 1.954, 5.441], [3.672, 9.9, 7.744], [9.962, 7.482, 9.904], [10.15, 7.222, 5.464], [4.642, 4.054, 9.35], [7.643, 7.976, 5.542], [10.284, 6.166, 9.008], [6.54, 6.491, 7.34], [8.519, 3.264, 5.172], [4.832, 10.321, 9.981], [1.09, 8.378, 11.662], [5.299, 6.483, 8.352], [2.772, 0.63, 7.143], [4.151, 3.776, 12.531], [8.326, 10.24, 11.261], [7.267, 3.893, 7.394], [9.726, 9.904, 8.613], [3.261, 5.001, 11.84], [4.418, 3.445, 7.843], [9.18, 8.419, 5.968], [9.658, 9.838, 5.293], [4.358, 3.107, 6.273], [4.987, 6.878, 5.261], [2.139, 1.494, 8.371], [0.259, 4.992, 11.665], [1.559, 10.446, 6.3], [2.174, 0.179, 10.866], [0.732, 6.16, 6.032], [6.57, 6.749, 5.752], [5.264, 7.974, 8.964], [3.713, 6.039, 5.924], [9.44, 8.628, 7.587], [3.912, 6.239, 7.528], [5.229, 2.866, 10.292], [4.176, 9.149, 9.079], [6.114, 6.65, 13.698], [8.556, 4.02, 8.349], [9.779, 0.637, 7.537], [4.719, 1.134, 12.256], [9.998, 6.329, 12.241], [2.232, 6.563, 5.531], [0.299, 1.972, 10.114], [5.694, 5.284, 9.338], [9.054, 8.939, 11.92], [8.475, 3.133, 9.713], [10.088, 7.773, 11.507], [7.074, 5.351, 5.101], [8.817, 5.601, 8.672], [9.845, 3.677, 11.916], [9.993, 3.36, 5.864], [0.498, 5.149, 10.059], [2.77, 2.481, 10.836], [3.708, 4.437, 5.576], [0.647, 9.666, 9.28], [3.584, 1.677, 6.184], [1.724, 4.845, 12.314], [7.146, 3.866, 5.77], [3.449, 4.835, 10.214], [2.893, 8.411, 9.747], [8.527, 10.13, 9.652], [1.693, 9.215, 10.433], [5.812, 2.971, 5.539], [10.461, 5.234, 18.688], [1.934, 6.226, 24.504], [8.938, 6.226, 24.497], [5.437, -0.393, 23.027], [7.187, 2.272, 24.127], [8.937, -0.391, 23.028], [7.187, 3.742, 22.735], [10.689, 6.27, 22.542], [10.686, 2.271, 24.134], [5.619, 9.758, 17.086], [8.858, 9.262, 19.2], [8.744, 2.916, 17.267], [3.906, 6.327, 16.812], [7.188, 6.27, 22.542], [10.688, 3.742, 22.743], [3.474, 1.328, 20.468], [5.237, 2.395, 20.684], [5.442, 5.093, 20.785], [7.69, 7.023, 17.099], [8.938, 4.857, 23.024], [8.933, 3.419, 24.555], [1.748, 7.646, 20.07], [1.937, 4.859, 23.03], [8.765, 4.029, 19.078], [7.015, 3.202, 19.567], [9.654, 7.787, 17.873], [10.751, 6.329, 20.456], [5.391, 9.31, 19.165], [1.805, 2.345, 20.688], [7.205, 0.107, 18.998], [3.684, 1.022, 22.545], [3.686, 8.995, 22.743], [10.801, 1.146, 20.48], [10.714, 10.02, 19.229], [3.828, 7.959, 18.596], [1.935, -0.391, 23.03], [7.189, 1.019, 22.544], [7.168, 6.648, 20.45], [3.683, 6.273, 22.546], [9.175, 2.318, 20.128], [5.437, 4.858, 23.026], [5.694, 3.565, 17.559], [5.439, 6.224, 24.5], [5.579, 9.289, 14.279], [10.686, 8.994, 22.738], [5.438, 3.417, 24.553], [5.901, 6.45, 16.53], [7.188, 8.991, 22.738], [7.181, 1.374, 20.503], [8.857, -0.078, 20.951], [8.973, 5.077, 20.883], [1.936, 0.976, 24.505], [3.856, 4.682, 15.876], [2.06, 9.203, 18.792], [3.687, 2.271, 24.13], [10.774, 7.132, 15.439], [8.935, 8.668, 24.555], [1.934, 8.669, 24.556], [5.377, 7.686, 20.593], [1.972, 5.304, 20.91], [3.62, 6.552, 20.331], [3.686, 7.521, 24.131], [5.438, 8.666, 24.554], [1.937, 3.419, 24.557], [1.884, 6.534, 17.394], [8.937, 0.976, 24.504], [9.014, 7.662, 20.51], [5.436, 0.975, 24.499], [3.687, 3.744, 22.741], [10.686, 1.022, 22.548], [7.187, 7.52, 24.127], [10.686, 7.52, 24.128], [6.194, 4.191, 15.316], [10.445, 9.716, 14.479], [4.136, 5.374, 18.737], [6.547, 1.461, 15.306], [2.04, -0.218, 20.882], [9.276, -0.077, 17.029], [9.953, 1.624, 16.922], [11.222, 1.862, 18.147], [7.092, 8.094, 18.795], [3.726, 7.488, 15.006], [5.438, 0.112, 15.533], [3.781, 6.418, 12.416], [2.657, 2.704, 16.562], [8.36, 8.354, 15.736], [3.642, 2.788, 18.901], [3.841, 0.827, 15.523], [10.775, 5.835, 16.824], [3.62, 0.02, 18.856], [7.477, 5.599, 18.773], [10.773, 1.868, 15.433], [4.717, 7.632, 13.53], [1.246, 9.28, 16.924], [4.489, 8.914, 12.114], [5.156, 3.755, 19.22], [5.444, -0.098, 20.879], [8.896, 5.545, 16.48], [11.36, 4.394, 16.092], [10.179, 8.852, 15.92]]}, "run_times": ["melt and quench of 2 cells with the learned potential PET-MAD, 64 runs (172 atoms): 2,326 to 5,954 s each on 4 vCPUs (AMD EPYC, Intel Xeon).", "r²SCAN relaxation, 128 runs (172 atoms): 147 to 1,812 s each on 16 vCPUs (AMD EPYC, Intel Xeon).", "HSE06 single point, 4 runs (172 atoms): 486 to 867 s each on 16 vCPUs (AMD EPYC, Intel Xeon)."]}